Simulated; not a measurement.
{"formula": "Ba3CoSn2O9", "space_group": "P-3m1", "property": "orbital make-up of the electronic states", "method": {"name": "r²SCAN+U (U = 2.3 eV on Co), with Löwdin's projections of the states", "program": "our DFT code", "known_error": "In our tests on eleven compounds of Cr to Ni, VASP's U, which acts on other orbitals than our DFT code's, gave the d states 1 to 9 points more of the valence edge, in one made the lowest empty state another band's, and moved the d states' centre up by up to 0.4 eV and the anion's p down by up to 0.6 in the five where those were compared, while another choice of orbitals often changes a share by 10 to 60% of itself."}, "notes": ["Our DFT code projects the states on free atoms' orbitals, made orthogonal by Löwdin's method, and our own script averages over energy, so counts and shares are approximate.", "A shell's centre is the mean energy of the middle 80% of its filled states, over all its element's atoms, and its marks are the means around their 10% and 90% points. Its count includes its share of the bonds, so a formally empty shell has one too.", "What a shell has below the lowest energy that is counted, as in the 2s bands of N, O and F, is left out, so its count can be short.", "Energies are from the valence-band top, and states are counted down to −12 eV, or −17 for Ba 5p and Sn 5s. A shell may have gaps between its marks, so its centre is a mean and needn't be a level. Weight in a distant band can pull a mark far out, and the centre too.", "The U lowers the filled states of the shell that it acts on and raises the empty ones, so these figures depend on its size.", "The shares of the highest filled and the lowest empty state are means over any states that are degenerate with them. Those within 0.3 eV can differ, since a flatter band nearby can outweigh that state.", "The rest of the states lies in shells that aren't named, such as most elements' outer s, or in no orbital, as between the atoms. Most metals' empty p shells aren't projected on, so their neighbours' counts and shares take in part of that weight.", "The empty d shell of Ba is projected on for the shares, and not for the counts.", "The d shell of Ba is wide enough to take in part of the neighbours' states, so its weight in the filled states can be too high.", "These states are calculated without spin–orbit coupling, which would split Ba 5p and Sn 5p.", "The remaining notes are on the crystal's structure and ground state.", "In our tests on oxides, the gap in r²SCAN with a U missed measured ones by 0.5 eV on average, and was about as often too wide as too narrow.", "r²SCAN+U can choose the wrong magnetic order, or give one to a crystal that really has none."], "caution": "The crystal's structure or ground state is in some doubt; see the notes after the results.", "structure": {"cell": {"a": 5.767, "c": 7.069}, "sites": [["Ba", "1a", 0, 0, 0], ["Ba", "2d", "1/3", "2/3", 0.3385], ["Co", "1b", 0, 0, 0.5], ["Sn", "2d", "1/3", "2/3", 0.8301], ["O", "3e", 0.5, 0, 0], ["O", "6i", 0.1628, 0.8372, 0.6615]], "relaxed_in": "r²SCAN+U (U = 2.3 eV on Co)", "starting_structure": "a calculated one from the Alexandria database"}, "values": {"filled_shells": {"Ba 5p": {"electrons_per_atom": 5.9, "centre_eV": -10.26, "lower_mark_eV": -10.6, "upper_mark_eV": -8.9}, "Co 3d": {"electrons_per_atom": 6.6, "centre_eV": -5.8, "lower_mark_eV": -7.4, "upper_mark_eV": -1.9}, "Sn 5s": {"electrons_per_atom": 0.6, "centre_eV": -6.78, "lower_mark_eV": -8.0, "upper_mark_eV": -4.2}, "Sn 5p": {"electrons_per_atom": 0.9, "centre_eV": -4.03, "lower_mark_eV": -7.3, "upper_mark_eV": -1.6}, "O 2p": {"electrons_per_atom": 5.2, "centre_eV": -1.89, "lower_mark_eV": -5.2, "upper_mark_eV": -0.5}}, "shares_within_0.3_eV_of_the_valence_band_top_percent": {"O 2p": 94, "Co 3d": 2, "Ba 5d": 1, "the rest": 2}, "shares_within_0.3_eV_of_the_conduction_band_bottom_percent": {"Co 3d": 70, "O 2p": 26, "Ba 5d": 2, "the rest": 1}, "shares_of_the_highest_filled_state_percent": {"O 2p": 95, "Co 3d": 3, "Ba 5d": 1, "the rest": 2}, "shares_of_the_lowest_empty_state_percent": {"Co 3d": 75, "O 2p": 20, "Ba 5d": 2, "Sn 5p": 1, "the rest": 2}}, "ground_state": {"method": "r²SCAN+U", "program": "our DFT code", "energy_above_hull_meV_per_atom": 93, "magnetic_order": "antiferromagnetic", "kind_of_order_is_decided_in_this_method": false}, "notes_on_the_results": {"notes": ["The highest energy at which Ba 5p holds most of the states is −9.96 eV, and the next band begins 1.60 eV above that.", "The remaining notes are on the crystal's structure and ground state.", "A non-collinear magnetic order, of which none was calculated, is likely to be lower."]}, "run_times": {"this_property": ["Our DFT code, r²SCAN+U single point with density of states, 2 runs (30 atoms, 60 k-points, 480-point k-mesh for the density of states, spin-polarised): 3.2 to 4.4 min each on 16 vCPUs (AMD EPYC).", "Of these, the runs added for the analysis of the shells (methods run: r²SCAN+U) used 52 vCPU-minutes.", "Of these, the runs added for the analysis of the band edges (methods run: r²SCAN+U) used 71 vCPU-minutes.", "A calculation may also rest on runs that weren't added for it."]}}